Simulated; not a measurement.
{"formula": "Ca3PdAs2", "space_group": "Pnma", "property": "refractive index and optical absorption", "method": {"name": "r²SCAN by independent particles, moved to HSE06's gap, without excitons, local fields, phonons or spin–orbit coupling", "program": "dft", "known_error": "In our tests on 54 crystals with direct gaps over 1.2 eV, it missed the refractive index measured below the gap by 3% on average, while Abbe numbers were about a quarter too high, and absorption near the edge was often only half the measured."}, "notes": ["The onsets share the error of HSE06's gap. In our tests on nine compounds of Pd, Pt or Ir without moments, none an oxide, fluoride or chloride, HSE06 missed the measured gap by 0.3 eV on average, either way.", "Coordinates of k are in the reciprocal axes of the conventional cell."], "caution": "The crystal's structure or ground state is in some doubt; see the notes after the results.", "structure": {"cell": {"a": 11.633, "b": 4.336, "c": 11.465}, "sites": [["Ca", "4c", 0.053, 0.25, 0.1243], ["Ca", "4c", 0.2175, 0.25, 0.8072], ["Ca", "4c", 0.3796, 0.25, 0.0531], ["Pd", "4c", 0.1282, 0.25, 0.3681], ["As", "4c", 0.311, 0.25, 0.4963], ["As", "4c", 0.4887, 0.25, 0.8104]], "relaxed_in": "r²SCAN", "starting_structure": "a calculated one from the Alexandria database"}, "values": {"refractive_index_at_long_wavelengths": 3.39, "electronic_permittivity": 11.5, "refractive_index_at_589_nm": 3.57, "refractive_index_at_589_nm_by_polarisation": {"along a": 3.39, "along b": 3.79, "along c": 3.54}, "birefringence_at_long_wavelengths": 0.243, "birefringence_at_589_nm": 0.399, "abbe_number": null, "onset_of_direct_absorption_at_1_per_μm_eV": 0.7, "onset_above_band_gap_eV": 0.02, "onset_of_direct_absorption_at_10_per_μm_eV": 1.68, "direct_absorption_at_589_nm_per_μm": 27, "efficiency_of_an_ideal_solar_cell_0.5_μm_thick_by_direct_absorption_percent": 21.9}, "ground_state": {"method": "r²SCAN", "program": "dft", "energy_above_hull_meV_per_atom": 0, "magnetic_order": "none"}, "notes_on_the_results": {"notes": ["Every transition is moved up by 0.25 eV, which makes the least direct gap 0.68 eV, as in HSE06. That is also its band gap.", "The transition across r²SCAN's least direct gap, at a point near k = (0, 0, 0.14), is weak: its Kane energy 2|p|²/m is 0.46 eV, as a mean over polarisations (0.00 along a, 1.4 along b and 0.00 along c). The first transition at that point whose mean Kane energy is 1 eV or more lies 1.34 eV higher.", "Some polarisation reaches 1 per μm at 0.68 eV, and at 1.14 eV all of them do, a spread of 0.46 eV. By axis, it is first reached at 1.08 eV along a, 0.68 eV along b and 1.14 eV along c.", "Up to 8 eV, the mean ε₂, smoothed by 0.1 eV, has a peak of 13 at 2.8 eV.", "Light of 589 nm lies above the direct gap, so the index there is the real part of a complex one, which we haven't tested and which can change fast with the wavelength. The mean index doesn't rise from 656 nm to 486, where it is 3.93 and 3.81, so it has no Abbe number.", "Sunlight (AM1.5G) offers 61.0 mA/cm² above the band gap of 0.68 eV, of which a film 500 nm thick on a mirror, with no reflection at its front, absorbs 58.5. With only the radiative loss of a perfect absorber with that gap, a film's efficiency would be 21.9%.", "The remaining notes are on the crystal's structure and ground state.", "In r²SCAN, a gap as narrow as this crystal's is often half the real one, or less."]}, "run_times": {"this_property": ["HSE06 single point with band energies (24 atoms, 32 k-points, bands at 3 k-points): 54 s on 32 vCPUs (Intel Xeon).", "r²SCAN single point with independent-particle optics (24 atoms, 72 k-points, 342 bands, k·p interpolation between the k-points): 2.1 min on 16 vCPUs (Intel Xeon).", "r²SCAN single point with independent-particle optics (24 atoms, 72 k-points, 1 k-point for the optics, 110 empty bands): 39 s on 16 vCPUs (Intel Xeon).", "Together these used 74 vCPU-minutes."]}}